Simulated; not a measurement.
{"formula": "DyVO4", "space_group": "I4_1/amd", "property": "an insulator's band gap by Slater's half-occupation idea, a semilocal stand-in for GW", "method": {"name": "the DFT-1/2 method, starting from the crystal as relaxed in r²SCAN", "program": "VASP 6.6.1; Quantum ESPRESSO 7.5 for the free atoms' tabulated potentials", "run_in": "PBEsol-1/2", "in_general": "Ferreira, Marques and Teles's method (2008) adds to PBEsol the change in an atom's potential on losing half an electron, cut off to give the widest gap. It is self-consistent, without spin–orbit coupling. Against Tran and Blaha's measured gaps (2017), ours average 0.3 eV too wide for 32 semiconductors (at worst 1.0), and too narrow for five wide-gap oxides (0.5), seven wide-gap halides (1.0), and copper(I) oxide and halides (0.9). Quantum ESPRESSO's atomic code gives that change in the potential, and VASP the levels. Our own scripts trim the change, add it to the PAW data, choose the shells and radii, and find the band edges.", "caveats": ["Its base functional and its rule for d shells were kept here partly because the alternatives overshot measured gaps further, and this crystal may have been among those compared.", "Our PAW files hold the 4f electrons of Dy in the core, as those of a trivalent ion, so its 4f moments and levels are left out unless a method treats that shell by name."]}, "structure": {"origin_choice": 2, "cell": {"a": 7.121, "c": 6.269}, "sites": [["Dy", "4a", 0, 0.75, 0.125], ["V", "4b", 0, 0.25, 0.375], ["O", "16h", 0, 0.066, 0.2007]], "relaxed_in": "r²SCAN", "starting_structure": "a measured one from the Crystallography Open Database"}, "values": {"band_gap_in_PBEsol-1/2_in_eV": 4.21, "excess_of_the_least_direct_gap_over_the_band_gap_in_PBEsol-1/2_in_eV": 0}, "notes_on_the_results": {"notes": ["Band gap in PBEsol-1/2, by VASP, on the structure that r²SCAN gave: 4.21 eV, direct, at Γ.", "In plain PBEsol, the valence top's projection on the atoms' orbitals is 99% O p. Half an electron was taken from O 2p.", "The radius was scanned on a coarser k-mesh, where plain PBEsol gives a gap of 2.93 eV. With O 2p's potential cut off at 1.24, 1.45 and 1.70 Å, the gap is 4.09, 4.20 and 3.89 eV, so 1.40 Å was taken, at the peak of a curve through those.", "With the correction, the projection is 99% O p at the valence top, and 82% V d at the conduction bottom.", "Band gap in r²SCAN itself, by our DFT code in the ground state: 3.34 eV, direct, at Γ."]}, "run_times": {"this_calculation": ["VASP, PBEsol-1/2 ground state and band-edge search, with the coarser runs that choose the correction (12 atoms, 4×4×4 k-mesh): 2.2 min on 16 vCPUs (AMD EPYC)."]}}